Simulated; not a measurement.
{"formula": "La2Mg", "space_group": "I4/mmm", "property": "orbital make-up of the electronic states", "method": {"name": "r²SCAN, with Löwdin's projections of the states", "program": "our DFT code", "known_error": "In our tests on 61 crystals, our DFT code and VASP agreed within 0.05 eV on a centre and 1 point on a share nine times in ten, but another choice of orbitals often changes a share by 10 to 60% of itself, and typically moves a centre by 0.1 eV, or by 0.3 for an early metal's d and 0.7 for a metal's p."}, "notes": ["Our DFT code projects the states on free atoms' orbitals, made orthogonal by Löwdin's method, and our own script averages over energy, so counts and shares are approximate.", "A shell's centre is the mean energy of the middle 80% of its filled states, over all its element's atoms, and its marks are the means around their 10% and 90% points. Its count includes its share of the bonds, so a formally empty shell has one too.", "Energies are from the Fermi level, and states are counted down to −12 eV, or −17 for La 5d. A shell may have gaps between its marks, so its centre is a mean and needn't be a level. Weight in a distant band can pull a mark far out, and the centre too.", "Densities of states are of both spins, and are converged to about 5%, except beside narrow peaks and in dips. Those at the Fermi level are averaged over about 0.1 eV, so beside a steep edge they take in its tail.", "The rest of the states lies in shells that aren't named, such as most elements' outer s, or in no orbital, as between the atoms. Most metals' empty p shells aren't projected on, so their neighbours' counts and shares take in part of that weight.", "The d shell of La is wide enough to take in part of the neighbours' states, so its weight in the filled states and at the Fermi level can be too high.", "The f shell of La is empty in the free atom, so its count is mixed in from other states, and its weight in the filled states and at the Fermi level depends much on the projection.", "The remaining notes are on the crystal's structure and ground state.", "r²SCAN can give a metal moments that are too large, or that the real one lacks, and can choose the wrong order."], "caution": "The crystal's structure or ground state is in some doubt; see the notes after the results.", "structure": {"cell": {"a": 3.983, "c": 12.831}, "sites": [["La", "4e", 0, 0, 0.3467], ["Mg", "2a", 0, 0, 0]], "relaxed_in": "r²SCAN", "starting_structure": "a calculated one from the Alexandria database"}, "values": {"filled_shells": {"La 5d": {"electrons_per_atom": 2.5, "centre_eV": -1.0, "lower_mark_eV": -2.4, "upper_mark_eV": -0.3}, "La 4f": {"electrons_per_atom": 0.1, "centre_eV": -0.63, "lower_mark_eV": -1.6, "upper_mark_eV": -0.1}}, "states_at_the_fermi_level_per_eV_per_atom": 0.69, "mean_states_per_eV_per_atom_in_ranges_from_the_fermi_level": {"−1.5 to 0 eV": 1.15, "−0.3 to 0 eV": 0.9, "0 to 0.3 eV": 0.77, "0 to 1.5 eV": 1.44}, "shares_at_the_fermi_level_percent": {"La 5d": 73, "La 4f": 8, "the rest": 20}, "states_at_the_fermi_level_per_eV_per_atom_of_its_element": {"La 5d": 0.75, "La 4f": 0.08}}, "ground_state": {"method": "r²SCAN", "program": "our DFT code", "energy_above_hull_meV_per_atom": 7, "magnetic_order": "ferromagnetic", "kind_of_order_is_decided_in_this_method": false}, "notes_on_the_results": {"notes": ["Within 1.5 eV of the Fermi level the density of states, per eV and atom and averaged over about 0.1 eV, is highest (3.07) at the upper end of that range. Within 1.5 eV of the Fermi level it is lowest (0.68) at +0.05 eV.", "The remaining notes are on the crystal's structure and ground state.", "Learned potentials relaxed some other structures of this formula and put them higher, and DFT didn't calculate them, so one may still be lower."]}, "run_times": {"this_property": ["Our DFT code, r²SCAN single point with density of states (3 atoms, 9×9×9 k-mesh, 17×17×17 k-mesh for the density of states, spin-polarised): 24 s on 16 vCPUs (Intel Xeon)."]}}